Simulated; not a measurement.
{"material": "amorphous Al₇₅W₂₅", "nominal_atomic_percent": {"Al": 75, "W": 25}, "how_its_cells_were_made": "The learned potential PET-MAD-S 1.6 cooled 6 melts of about 100 atoms (starting temperature 2400 to 2700 K) at 28 to 91 K/ps, with its pressure corrected to DFT's, to 45% of their starting temperature, and then to 300 K in a few ps. VASP, in r²SCAN at one k-point, without spin, then relaxed each glass's atoms and volume at 0 K. So fast a quench leaves more disorder than a real glass has, and the composition may really crystallise or unmix.", "cell": "Number 3 of 5. One cell's values scatter about the glass's.", "atoms_in_the_cell": {"Al": 76, "W": 25}, "structure": {"method": "A learned potential's quench, relaxed in r²SCAN by VASP.", "cubic_cell_side_angstrom": 11.703, "positions_angstrom": {"Al": [[7.94, 1.5, 9.58], [11.61, 4.79, 0.3], [6.24, 5.16, 5.53], [3.56, 4.42, 1.82], [2.91, 1.78, 10.27], [1.45, 9.29, 2.84], [9.5, 8.85, 10.71], [5.5, 6.14, 9.89], [4.03, 10.22, 2.67], [4.79, 7.84, 1.6], [9.33, 9.57, 1.55], [10.55, 11.26, 10.66], [6.06, 7.93, 4.51], [1.87, 4.26, 10.31], [1.41, 11.63, 11.39], [5.22, 5.94, 3.2], [10.2, 0.82, 8.27], [0.78, 7.1, 10.74], [1.43, 5.03, 7.21], [7.74, 11.06, 11.58], [2.34, 10.44, 7.23], [11.01, 0.24, 1.5], [2.64, 9.18, 0.55], [3.23, 4.95, 4.58], [10.42, 5.59, 6.64], [6.87, 3.34, 7.4], [1.22, 6.87, 1.78], [6.77, 10.71, 5.1], [1.36, 9.53, 9.83], [7.51, 4.82, 3.11], [10.11, 6.99, 0.7], [5.49, 6.74, 7.37], [8.59, 11.59, 3.05], [4.19, 8.56, 10.22], [11.07, 10.59, 3.94], [5.14, 0.04, 6.82], [6.78, 8.34, 11.62], [1.98, 0.16, 2.14], [4.05, 4.17, 8.39], [8.64, 10.32, 8.61], [0.48, 2.81, 8.26], [9.52, 3.32, 7.66], [10.92, 3.68, 4.7], [6.54, 3.07, 1.19], [9.84, 7.41, 8.55], [9.37, 3.85, 10.26], [9.26, 10.62, 6.08], [9.69, 1.43, 5.19], [10.87, 2.87, 1.75], [11.3, 9.91, 7.79], [7.9, 8.12, 6.59], [7.04, 1.65, 4.8], [4.53, 2.7, 6.03], [1.66, 3.02, 5.65], [3.33, 6.36, 11.59], [8.71, 4.59, 0.9], [4.07, 9.56, 5.31], [8.71, 6.47, 4.67], [7.08, 8.21, 9.01], [10.71, 7.97, 3.05], [6.27, 11.12, 9.16], [2.21, 11.5, 4.66], [0.72, 7.47, 7.99], [3.04, 7.17, 6.38], [4.7, 0.67, 4.11], [4.15, 1.82, 1.32], [0.37, 0.62, 6.32], [0.65, 6.36, 4.63], [2.85, 1.44, 7.57], [10.53, 8.26, 5.77], [1.3, 8.93, 5.34], [2.86, 2.44, 3.45], [4.68, 9.22, 7.81], [6.77, 3.85, 10.12], [6.74, 9.76, 2.27], [4.92, 10.61, 0.13]], "W": [[8.53, 9.04, 4.14], [0.34, 1.5, 3.82], [10.39, 5.35, 2.79], [11.34, 5.12, 9.19], [4.36, 3.84, 11.08], [5.81, 1.25, 11.1], [6.3, 0.61, 2.03], [3.19, 7.56, 3.8], [7.65, 7.23, 2.19], [5.43, 3.28, 3.62], [0.04, 9.28, 0.61], [1.63, 2.5, 0.95], [7.98, 5.62, 8.12], [8.49, 3.89, 5.36], [8.18, 6.34, 10.62], [5.21, 1.9, 8.65], [1.08, 4.34, 2.91], [3.67, 11.13, 9.4], [8.67, 2.49, 2.87], [0.9, 0.3, 8.86], [6.04, 5.57, 0.7], [11.46, 2.22, 10.85], [7.91, 0.88, 7.13], [8.88, 1.73, 0.32], [2.96, 6.39, 8.94]]}}, "density": {"method": "The volume that VASP's r²SCAN gave after the learned potential's quench.", "known_error": "Against 31 measured amorphous metals it was 3% high on average, and its root-mean-square error in a change was 9%.", "g_per_cm3": 6.89}, "resistivity": {"method": "Calculated by the Kubo–Greenwood formula, in r²SCAN without spin, by our plane-wave PAW DFT code, at 500 eV on a shifted 3×3×3 mesh. The formula's delta function is broadened to a half-width of 0.1 eV at 1/e of its height. The conductivity is averaged over the axes. The structure is VASP's relaxed one, with no thermal motion, so the temperature enters only by the Fermi function. Spin–orbit coupling, localisation beyond the cell, and a real sample's impurities, voids and surfaces are left out.", "known_error": "It narrowly missed our bar on 93 measured amorphous metals with under 40% of Mn, Fe and Co. It was about 10% low on average, and the root-mean-square error of the logarithm was 26% (32% among films), against 53% for one constant. By a split made afterwards, the 71 that are based on transition metals give 21% against 28%, with 83% of clearly different pairs in the right order, where our bar is 85%. All ten that measure over 300 µΩ cm came out at 0.4 to 0.7 of that. Only one of the 93 held nitrogen, and none was a boride or phosphide of an early transition metal.", "cautions": ["Some of these results are doubtful; see the notes after them."], "at_300_k_microohm_cm": 247.0, "at_other_broadenings_microohm_cm": {"0.05 eV": 296.0, "0.2 eV": 222.0, "0.4 eV": 202.0}, "notes_on_the_results": {"cautions": ["In this cell, the program found no broadening at which the conductivity is level at 300 K.", "The ten checked alloys that were calculated at over 200 µΩ cm came out at 0.5 to 1.4 of their measured values, and mostly too low."]}}, "density_of_states": {"method": "Our sums over the same levels, in r²SCAN without spin, by our plane-wave PAW DFT code, each broadened by exp(−x²/s²) with s = 0.15 eV, and counting both spins.", "known_error": "It wasn't checked against measurements. A measured Sommerfeld coefficient is larger than the bare one, by the electrons' coupling to vibrations and spins.", "at_the_fermi_level_per_ev_and_atom": 0.34}, "run_times": ["r²SCAN ground state and Kubo–Greenwood sums in our DFT code (101 atoms): 107 s on 16 vCPUs (AMD EPYC)."]}